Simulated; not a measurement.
{"formula": "TlNdSe2", "space_group": "R-3m", "property": "Seebeck coefficient against doping and temperature", "of": {"carriers": "holes"}, "method": {"name": "Boltzmann equation at a constant relaxation time, on HSE06's bands without spin–orbit coupling, as our own script fitted them to its levels and r²SCAN's", "program": "Our DFT code and BoltzTraP2 26.3.1", "known_error": "In our only tests with gaps over 1 eV in r²SCAN, on three oxides and TiCoSb, whose gaps reach 2.2 eV, it fell short of all 14 measured coefficients, typically by a third. Those tests were with spin–orbit coupling."}, "notes": ["Each mass is that of one parabolic band with as many holes and the same conductivity or Seebeck coefficient.", "The values without an axis are for grains of all orientations side by side.", "While one sign of carrier conducts, the coefficient depends on how the relaxation time changes with energy, and not on its length. The second set of values has scattering in proportion to the density of states, which in doped crystals missed measurements by more, nearly always falling short, and sometimes had the wrong sign.", "The highest power factor is sought among the dopings of 10¹⁷ to 10²¹ per cm³ that give the coefficient the carriers' own sign, and leave the Fermi level within 0.5 eV of the gap.", "Doping only moves the Fermi level in the static crystal's bands, which is crude at 10²¹ per cm³. Phonon drag and polarons are left out, and whether the crystal can be so doped or so heated isn't calculated.", "The remaining notes are on the crystal's structure and ground state.", "Nd is calculated as trivalent, with its 4f electrons held in the core, so their moment and levels are left out. Its PAW file is pslibrary's, regenerated with an added f projector that was set by agreement with VASP.", "The gap in r²SCAN+rVV10 is typically 20 to 30% too narrow, by our tests.", "The ground state's values with spin–orbit coupling are our DFT code's without it, plus the changes that VASP finds in r²SCAN, since our DFT code can't add it with our PAW files that hold 4f electrons in the core."], "caution": "Some of these results are doubtful; see the notes after them.", "values": {"net_doping_per_cm3": [1e+18, 1e+19, 1e+20, 1e+21], "seebeck_coefficient_microvolt_per_K": {"300 K": [324, 145, 42, null], "600 K": [417, 226, 82, null], "900 K": [475, 282, 120, null]}, "seebeck_coefficient_with_scattering_by_density_of_states_microvolt_per_K": {"300 K": [276, 104, 17, null], "600 K": [362, 173, 38, null], "900 K": [414, 220, 62, null]}, "seebeck_coefficient_by_axis_microvolt_per_K": {"a": {"300 K": [325, 146, 43, null], "600 K": [419, 229, 86, null], "900 K": [479, 286, 125, null]}, "c": {"300 K": [323, 144, 40, null], "600 K": [415, 224, 79, null], "900 K": [471, 277, 114, null]}}, "conductivity_over_relaxation_time_1e18_per_ohm_m_s": {"300 K": [0.11, 1.0, 8.5, null], "600 K": [0.099, 0.97, 8.2, null], "900 K": [0.092, 0.9, 7.9, null]}, "conductivity_over_relaxation_time_by_axis_1e18_per_ohm_m_s": {"a": {"300 K": [0.08, 0.78, 6.6, null], "600 K": [0.075, 0.74, 6.5, null], "900 K": [0.07, 0.7, 6.3, null]}, "c": {"300 K": [0.16, 1.5, 12, null], "600 K": [0.15, 1.4, 12, null], "900 K": [0.13, 1.3, 11, null]}}, "undoped_seebeck_coefficient_microvolt_per_K": {"900 K": 350}, "undoped_seebeck_coefficient_with_scattering_by_density_of_states_microvolt_per_K": {"900 K": 894}, "undoped_seebeck_coefficient_by_axis_microvolt_per_K": {"a": {"900 K": 28}, "c": {"900 K": 925}}, "undoped_conductivity_over_relaxation_time_1e18_per_ohm_m_s": {"900 K": 0.00031}, "undoped_conductivity_over_relaxation_time_by_axis_1e18_per_ohm_m_s": {"a": {"900 K": 0.0003}, "c": {"900 K": 0.00034}}, "undoped_carriers_of_each_sign_per_cm3": {"900 K": 2400000000000000.0}, "fermi_level_below_the_valence_band_top_eV": {"300 K": [-0.03, 0.05, 0.25, null], "600 K": [-0.12, 0.01, 0.24, null], "900 K": [-0.23, -0.04, 0.22, null]}, "conductivity_mass_in_electron_masses": {"300 K": [0.26, 0.27, 0.33, null], "600 K": [0.28, 0.29, 0.34, null], "900 K": [0.31, 0.31, 0.36, null]}, "seebeck_mass_in_electron_masses": {"300 K": [0.27, 0.27, 0.3, null], "600 K": [0.28, 0.28, 0.31, null], "900 K": [0.29, 0.29, 0.32, null]}, "highest_power_factor_over_relaxation_time_1e10_W_per_m_K2_s": {"300 K": 2.2, "600 K": 6.0, "900 K": 11}, "doping_at_that_power_factor_per_cm3": {"300 K": 1e+19, "600 K": 4e+19, "900 K": 1e+20}, "seebeck_coefficient_at_that_power_factor_microvolt_per_K": {"300 K": 137, "600 K": 131, "900 K": 122}, "gap_of_these_bands_eV": 1.65}, "structure": {"cell": {"a": 4.277, "c": 23}, "sites": [["Tl", "3a", 0, 0, 0], ["Nd", "3b", 0, 0, 0.5], ["Se", "6c", 0, 0, 0.2379]], "relaxed_in": "r²SCAN+rVV10", "starting_structure": "a calculated one from the Materials Project"}, "ground_state": {"method": "r²SCAN+rVV10", "program": "our DFT code", "energy_above_hull_meV_per_atom": 0, "magnetic_order_without_4f_moments": "none"}, "notes_on_the_results": {"notes": ["The bands are r²SCAN's, corrected by a fit to HSE06's own levels at 58 k-points. Near the edges the fit misses a point that is left out of it by about 2 meV, on average.", "The bands have a gap of 1.65 eV, against a gap of 1.37 eV in r²SCAN. The 4f electrons of Nd are held in the core. That leaves out their moments, which would scatter the carriers, and their levels, which may lie in the gap and trap them.", "Within 0.3 eV of their top, the valence bands have maxima at the zone-boundary point k = (0, 0, 1.5) (one valley). Here k is in the reciprocal axes of the conventional cell. Valleys with a barrier of under 15 meV between them count as one. Where two bands cross, the interpolation can make the crossing look like a valley.", "These bands leave out spin–orbit coupling, which our DFT code can't give with the PAW files that we made to hold 4f in the core. It would change the coefficient wherever it splits or moves a band's edge. In VASP's r²SCAN, the bands have a gap of 1.36 eV with it, and a gap of 1.39 eV without.", "The sums count the calculated bands' states within 1.2 eV of the band edges, with BoltzTraP2's limit on the Fermi function's argument (fd._FD_XMAX) set to 60. For the second set, our script finds the mean squared velocity at each energy in bins of 0.005 meV, on up to eight randomly shifted k-meshes.", "BoltzTraP2 interpolated the bands from 407 k-points that symmetry leaves distinct, and misses further points near the edges by about 1 meV. As a check, the sums were repeated with those further points in the interpolation, with other random shifts. That changes the given tables of Seebeck coefficients and conductivities by 1% or less, with a coefficient's size taken as at least 86 μV/K and at most 500.", "The undoped values hang on the gap, and the coefficient above all on the assumption that electrons and holes have the same relaxation time. At 900 K they hold only for a perfect crystal, since a real one's defects can outnumber so few carriers. At 300 and 600 K so few carriers cross the gap that they aren't given.", "A null Seebeck coefficient at one doping is where the Fermi level would lie over 0.5 eV beyond the gap, which wasn't calculated."]}, "run_times": {"this_property": ["Our DFT code, r²SCAN single point, 2 runs (4 atoms): 5 s (81 k-points) and 9 s (392 k-points) on 4 vCPUs (AMD EPYC).", "Our DFT code, r²SCAN single point with band energies, 6 runs (4 atoms, 81 k-points): from 4 s (bands at 10 k-points) to 15 s (bands at 257 k-points) on 4 vCPUs (AMD EPYC), summing to 47 s.", "Gaussian-process model of a hybrid's correction to the bands, 3 runs: 1 to 2 s each on 4 vCPUs (AMD EPYC), summing to 4 s.", "Our DFT code, HSE06 single point with band energies, 2 runs (4 atoms, 64 k-points, light settings): 1.8 min (bands at 20 k-points) and 1.9 min (bands at 28 k-points) on 16 vCPUs (AMD EPYC).", "BoltzTraP2, band interpolation and Boltzmann transport, 2 runs (4 atoms, 4 bands): 14 s (407 irreducible k-points) and 16 s (447 irreducible k-points) on 4 vCPUs (AMD EPYC).", "BoltzTraP2, band interpolation and search for valleys (4 atoms, 4 bands, 407 irreducible k-points): 4 s on 4 vCPUs (AMD EPYC).", "Together these used 66 vCPU-minutes."]}}